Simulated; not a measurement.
{"formula": "NaScSnCl6", "space_group": "P-31c", "property": "refractive index and optical absorption", "method": {"name": "r²SCAN+rVV10 by independent particles, moved to HSE06's gap, without excitons, local fields, phonons or spin–orbit coupling", "program": "dft", "known_error": "In our tests on 54 crystals with direct gaps over 1.2 eV, it missed the refractive index measured below the gap by 3% on average, while Abbe numbers were about a quarter too high, and absorption near the edge was often only half the measured."}, "notes": ["The onsets share the error of HSE06's gap. In our tests on 31 oxides and halides of Zn, Cd, Ga, In, Ge, Sn or Sb, HSE06's gap was nearly always narrower than the measured one, by 0.55 eV on average.", "The remaining notes are on the crystal's structure and ground state.", "The gap of a halide in r²SCAN+rVV10 is typically 25 to 35% too narrow, by our tests."], "caution": "Some of these results are doubtful; see the notes after them.", "values": {"refractive_index_at_long_wavelengths": 1.94, "electronic_permittivity": 3.75, "refractive_index_at_589_nm": 2.01, "birefringence_at_long_wavelengths": 0.008, "birefringence_at_589_nm": 0.005, "abbe_number": 17, "onset_of_direct_absorption_at_1_per_μm_eV": 3.83, "onset_above_band_gap_eV": 0.3, "onset_of_direct_absorption_at_10_per_μm_eV": 4.09, "direct_absorption_at_589_nm_per_μm": 0, "efficiency_of_an_ideal_solar_cell_0.5_μm_thick_by_direct_absorption_percent": 0.2}, "structure": {"cell": {"a": 6.73, "c": 11.902}, "sites": [["Na", "2c", "1/3", "2/3", 0.25], ["Sc", "2d", "2/3", "1/3", 0.25], ["Sn", "2b", 0, 0, 0], ["Cl", "12i", 0.0269, 0.3667, 0.6295]], "relaxed_in": "r²SCAN+rVV10", "starting_structure": "a calculated one from the Alexandria database"}, "ground_state": {"method": "r²SCAN+rVV10", "program": "dft", "energy_above_hull_meV_per_atom": 29, "magnetic_order": "none"}, "notes_on_the_results": {"notes": ["Every transition is moved up by 0.86 eV, which makes the least direct gap 3.78 eV, as in HSE06. The band gap in HSE06 is 3.54 eV, and without phonons nothing is absorbed between the two.", "The transition across r²SCAN+rVV10's least direct gap, at Γ, is weak: its Kane energy 2|p|²/m is 0.92 eV, as a mean over polarisations (1.4 across c and 0.00 along c). That is summed over the 2 transitions within about 0.03 eV of the lowest. The first transition at that point whose mean Kane energy is 1 eV or more lies 0.86 eV higher.", "Some polarisation reaches 1 per μm at 3.81 eV, and at 3.99 eV all of them do, a spread of 0.18 eV. By axis, it is first reached at 3.81 eV across c and 3.99 eV along c.", "Up to 11 eV, the mean ε₂, smoothed by 0.1 eV, has peaks of 4.2 at 4.3 eV, 5.1 at 5.9 eV and 4.2 at 6.8 eV.", "Spin–orbit coupling, which is left out, narrows the least direct gap by 0.08 eV, and may move the onsets by as much."]}, "run_times": {"this_property": ["HSE06 single point with band energies (18 atoms, 32 k-points, bands at 1 k-point): 37 s on 16 vCPUs (Intel Xeon).", "r²SCAN+rVV10 single point with independent-particle optics (18 atoms, 48 k-points, 171 bands, k·p interpolation between the k-points): 97 s on 4 vCPUs (Intel Xeon).", "r²SCAN+rVV10 single point with independent-particle optics (18 atoms, 48 k-points, 1 k-point for the optics, 47 empty bands): 46 s on 4 vCPUs (Intel Xeon).", "Together these used 19 vCPU-minutes."]}}